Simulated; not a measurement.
{"formula": "TiO2", "space_group": "P4_2/mnm", "property": "point defect", "of": {"defect": "F on O's site"}, "method": {"name": "HSE06 supercell at one k-point, with the atoms relaxed from where r²SCAN left them after a search in PBEsol, and corrected for its size, with r²SCAN's changes of energy in a larger supercell of 192 atoms", "program": "VASP 6.6.1, with our DFT code for the band gap and the permittivities, and pydefect 0.10.1 for the correction", "known_error": "Twenty donors' levels were 0.13 eV from measured ones on average, but the eight deeper than 0.1 eV were 0.3 off and the worst 1.2; those tests had no larger supercell and no relaxation in the hybrid."}, "notes": ["Only the nearest neighbours are listed, so longer bonds may be left out.", "In such a compound of Ti, HSE06's gap may be too wide as well as too narrow, and the levels' depths err with it.", "The remaining notes are on the crystal's structure and ground state.", "A real form can lie above another if it is made at high pressure or temperature. DFT can also misrank two forms, as r²SCAN puts rutile above anatase, and hcp Co above bcc.", "The gap in r²SCAN is typically 20 to 30% too narrow, by our tests."], "values": {"host_band_gap_eV": 3.4, "stable_charges": [1, 0], "further_charges_may_be_stable": true, "transition_levels": [{"charges": "+1/0", "above_valence_band_eV": 3.13, "below_conduction_band_eV": 0.28}], "capture_of_a_carrier": {"charge_before": 0, "captures": "hole", "zero_phonon_line_eV": 3.13, "relaxation_energy_eV": 0.97, "mean_phonon_energy_meV": 80, "huang_rhys_factor": 12.2, "classical_barrier_to_nonradiative_capture_eV": 1.2, "emission_peak_if_radiative_eV": 2.16, "emission_width_at_300_K_eV": 0.68}}, "structure": {"cell": {"a": 4.597, "c": 2.954}, "sites": [["Ti", "2a", 0, 0, 0], ["O", "4f", 0.3046, 0.3046, 0]], "relaxed_in": "r²SCAN", "starting_structure": "a measured one from the Crystallography Open Database"}, "ground_state": {"method": "r²SCAN", "program": "our DFT code", "energy_above_hull_meV_per_atom": 14, "magnetic_order": "none"}, "notes_on_the_results": {"notes": ["Charges from +1 to −1 were calculated, in a supercell of 78 atoms whose images lie 9.7 Å apart. There, at one mean-value k-point, away from Γ, VASP relaxed eight defect structures with PBEsol, and then, with r²SCAN, the best at each charge that the defect held. A relaxation stops, often at its first step in the second functional, once it is predicted to gain under 4 meV more in the first or 8 meV in the second, and that gain is counted. One that runs out of steps may have up to 50 meV left. The size correction (after Kumagai and Oba) uses a static permittivity of over 200.", "VASP then relaxed the perfect cell and two of the defect's structures in HSE06, on the same lattice. The perfect cell's atoms moved by up to 0.01 Å, which gained 0.03 eV, and the defect's structures were given the same moves beforehand. The valence-band top is the perfect cell's highest level, moved by r²SCAN's step from its k-point to the true top. The gap of 3.40 eV is HSE06's by our DFT code on r²SCAN's structure, plus the 0.02 eV by which relaxing widened it at the cell's k-point.", "With r²SCAN, VASP also relaxed the states that are stable or nearly so in a larger supercell, of 192 atoms whose images lie 13.0 Å apart, and corrected them likewise. That changed their energies by 0.00 eV at +1 and 0.00 eV at 0. HSE06 wasn't run in that cell, and its energies at those charges are given the same changes.", "As the Fermi level rises through the gap, the defect's charge goes from +1 to 0. (+1/0) lies 3.13 eV above the valence-band top and 0.28 eV below the conduction-band bottom. No negative state was found to be stable in the gap (but no starting structure put a second electron into the first one's distortion).", "Counting from the valence-band top, the study from r²SCAN's energies, in HSE06's gap of 3.38 eV on r²SCAN's structure, has (+1/0) at 3.20 eV. That study's energy at a charge of 0 isn't plain r²SCAN's, whose self-interaction tends to spread a carrier. The trapped electron's energy is taken from its orbital, as calculated in the same structure without that carrier.", "At a charge of +1, it has 3 Ti at 2.13 Å and 1 O at 2.54 Å, where O had 3 Ti at 1.94 to 1.99 Å and 1 O at 2.52 Å. At a charge of 0, with one unpaired electron and 77% of the atoms' spin on one Ti, it has 3 Ti at 2.08 to 2.14 Å, where O had 3 Ti at 1.94 to 1.99 Å.", "The defect's own relaxation in HSE06 gained 0.01 eV at +1 and 0.06 eV at 0.", "At a charge of 0 the defect can capture a hole from the valence-band top, which frees 3.13 eV. The atoms then move, by 1.7 amu^½ Å in mass-weighted distance, and give 0.97 eV to phonons, so the emission peaks at 2.16 eV. Of that relaxation, 0.28 eV is the correction for the cell's size, mostly for the ions' polarisation beyond it. The motion and its forces are only those within the cell. By the forces that set off that motion, the phonons' mean energy is 80 meV, and so the Huang–Rhys factor is 12. That makes the band 0.65 eV wide at half its height in the cold, and 0.68 eV at 300 K. The two states' parabolas cross 1.2 eV up, which is the classical barrier to capture without light. Any error in HSE06's gap passes into these energies. Stiff modes rule the phonons' mean energy, so the Huang–Rhys factor is a lower bound. In our one test, HSE06 put the emission of C in GaN 0.6 eV too low.", "The remaining notes are on the crystal's structure and ground state.", "The crystal lies 14 meV per atom above another structure of this formula, a measured one (COD 7206075) in space group I4_1/amd."]}, "run_times": {"this_property": ["Our DFT code, r²SCAN single point (6 atoms, 144 k-points): 5 s on 4 vCPUs (AMD EPYC).", "Our DFT code, HSE06 single point with band energies (6 atoms, 200 k-points, bands at 3 k-points): 17 s on 16 vCPUs (AMD EPYC).", "Our DFT code, r²SCAN single point with band energies (6 atoms, 490 k-points, bands at 4 k-points): 9 s on 4 vCPUs (Intel Xeon).", "Our DFT code, r²SCAN DFPT Γ-point phonons, permittivity and Born charges with their ground state (6 atoms, 216 k-points, 216-point k-mesh for the density and further k-points of its own for the field's response): 23 s on 4 vCPUs (AMD EPYC).", "Our DFT code, r²SCAN DFPT Γ-point phonons with their ground state (6 atoms, 882 k-points): 14 s on 16 vCPUs (AMD EPYC).", "pydefect, finite-size charge corrections, 19 runs: 2 to 4 s each on 4 vCPUs, summing to 46 s.", "Its runs, timed or not, include those on the perfect crystal, and the semilocal search for the defect's structures."]}}